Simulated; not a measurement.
{"formula": "Tc2O5F4", "space_group": "P2_1/c", "property": "refractive index and optical absorption", "method": {"name": "r²SCAN+rVV10 by independent particles, moved to HSE06's gap, without excitons, local fields, phonons or spin–orbit coupling", "program": "dft", "known_error": "In our tests on 54 crystals with direct gaps over 1.2 eV, it missed the refractive index measured below the gap by 3% on average, while Abbe numbers were about a quarter too high, and absorption near the edge was often only half the measured."}, "notes": ["Local fields would lower the index and the absorption most for light polarised perpendicular to its chains.", "The onsets share the error of HSE06's gap. In our tests on 25 oxides of early transition metals to which it gave 2 to 4 eV, HSE06 missed the measured gap, mostly an edge of absorption, by 0.4 eV on average, and was usually too wide.", "Coordinates of k are in the reciprocal axes of the conventional cell.", "The remaining notes are on the crystal's structure and ground state.", "The gap in r²SCAN+rVV10 is typically 20 to 30% too narrow, by our tests."], "values": {"refractive_index_at_long_wavelengths": 2.01, "electronic_permittivity": 4.03, "refractive_index_at_589_nm": 2.08, "refractive_index_at_589_nm_by_polarisation": {"along b": 1.92, "at 5° from a": 2.09, "nearly perpendicular to the ab plane": 2.22}, "birefringence_at_long_wavelengths": 0.262, "birefringence_at_589_nm": 0.3, "abbe_number": 18, "onset_of_direct_absorption_at_1_per_μm_eV": 3.54, "onset_above_band_gap_eV": 0.06, "onset_of_direct_absorption_at_10_per_μm_eV": 3.93, "direct_absorption_at_589_nm_per_μm": 0, "efficiency_of_an_ideal_solar_cell_0.5_μm_thick_by_direct_absorption_percent": 0.9}, "structure": {"cell": {"a": 7.974, "b": 14.567, "c": 5.241, "beta": 90.87}, "sites": [["Tc", "4e", 0.1236, 0.1242, 0.1772], ["Tc", "4e", 0.375, 0.643, 0.9845], ["O", "4e", 0.0512, 0.5942, 0.4844], ["O", "4e", 0.1466, 0.0548, 0.4301], ["O", "4e", 0.2892, 0.1072, 0.9905], ["O", "4e", 0.3874, 0.5939, 0.7019], ["O", "4e", 0.3981, 0.5557, 0.1833], ["F", "4e", 0.1113, 0.2454, 0.2759], ["F", "4e", 0.1452, 0.6559, 0.9926], ["F", "4e", 0.3472, 0.7299, 0.3015], ["F", "4e", 0.409, 0.1884, 0.487]], "relaxed_in": "r²SCAN+rVV10", "starting_structure": "a measured one from the Crystallography Open Database"}, "ground_state": {"method": "r²SCAN+rVV10", "program": "dft", "energy_above_hull_meV_per_atom": 6, "magnetic_order": "none"}, "notes_on_the_results": {"notes": ["Every transition is moved up by 1.07 eV, which makes the least direct gap 3.52 eV, as in HSE06. The band gap in HSE06 is 3.48 eV, and without phonons nothing is absorbed between the two.", "The transition across r²SCAN+rVV10's least direct gap, at the zone-boundary point k = (0.5, 0.5, 0), is weak: its Kane energy 2|p|²/m is 0.01 eV, as a mean over polarisations. Several states lie at each end, and the Kane energy is summed over those at one end. The first transition at that point whose mean Kane energy is 1 eV or more lies 1.57 eV higher.", "Some polarisation reaches 1 per μm at 3.52 eV, and at 3.84 eV all of them do, a spread of 0.32 eV. The first polarisation lies nearly perpendicular to the bc plane and the last along b, 90° apart. In between, the strongest absorption falls back to 1.3 per μm, at 3.62 eV.", "Up to 11 eV, the mean ε₂, smoothed by 0.1 eV, has 6 peaks, of which the lowest in energy and the most prominent are 1.3 at 4.0 eV, 9.5 at 5.5 eV, 5.6 at 9.0 eV and 6.5 at 10.2 eV."]}, "run_times": {"this_property": ["HSE06 single point with band energies (44 atoms, 24 k-points, bands at 5 k-points): 51 s on 32 vCPUs (AMD EPYC).", "r²SCAN+rVV10 single point with independent-particle optics (44 atoms, 36 k-points, 18-point k-mesh for the optics, 346 bands, k·p interpolation between the k-points): 82 s on 16 vCPUs (AMD EPYC).", "r²SCAN+rVV10 single point with independent-particle optics (44 atoms, 36 k-points, 1 k-point for the optics, 102 empty bands): 65 s on 16 vCPUs (AMD EPYC).", "Together these used 66 vCPU-minutes."]}}